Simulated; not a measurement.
{"formula": "TlAsSe2", "space_group": "P2_1/c", "property": "the gap and the moments in a hybrid functional", "method": {"name": "a hybrid functional, starting from the crystal as relaxed in r²SCAN+rVV10", "program": "dft", "settings": {"hybrid": "B3LYP"}, "run_in": "B3LYP", "as_run": ["The DFT code calculated the crystal as relaxed in r²SCAN+rVV10, with no atom moved, in B3LYP, which has 20% exact exchange at every range, with parameters fitted to molecules."], "in_general": "Bands and any moments are made self-consistent in the hybrid from the ground state's magnetic order, with atoms held and without spin–orbit coupling. The less a crystal screens, the more exact exchange it needs. In our tests against 125 nonmagnetic solids' measured gaps, HSE06 was mostly nearer where PBE0 gave under 5 eV, which averaged 0.5 too wide. PBE0 was nearer above. Beyond 6.5 eV both fell short. The DFT code gives the levels and the moments, and our own scripts find the band edges among them.", "caveats": ["Spin–orbit coupling, which is left out, may narrow this gap. In our tests on 202 insulators with thallium, pooled over methods from PBE and r²SCAN to hybrids and G₀W₀, it took 0.15 eV off the gap in the median, and up to 1.0."]}, "notes": ["The DFT code calculated the crystal as relaxed in r²SCAN+rVV10, with no atom moved, in B3LYP, which has 20% exact exchange at every range, with parameters fitted to molecules."], "values": {"band_gap_by_B3LYP_in_eV": 1.9}, "structure": {"cell": {"a": 6.258, "b": 23.682, "c": 12.416, "beta": 107.32}, "sites": [["Tl", "4e", 0.0546, 0.1796, 0.2783], ["Tl", "4e", 0.1395, 0.5655, 0.6044], ["Tl", "4e", 0.1523, 0.0771, 0.6179], ["Tl", "4e", 0.3253, 0.172, 0.9959], ["As", "4e", 0.2198, 0.708, 0.0045], ["As", "4e", 0.3701, 0.6871, 0.7456], ["As", "4e", 0.4038, 0.5538, 0.3561], ["As", "4e", 0.4217, 0.0559, 0.3955], ["Se", "4e", -0.0013, 0.6866, 0.7598], ["Se", "4e", 0.1511, 0.6946, 0.478], ["Se", "4e", 0.2209, 0.0631, 0.1636], ["Se", "4e", 0.2255, 0.5638, 0.1488], ["Se", "4e", 0.3423, 0.044, 0.8705], ["Se", "4e", 0.3464, 0.5432, 0.8877], ["Se", "4e", 0.4344, 0.1929, 0.5485], ["Se", "4e", 0.4402, 0.7145, 0.2153]], "relaxed_in": "r²SCAN+rVV10", "starting_structure": "a measured one from the Crystallography Open Database"}, "notes_on_the_results": {"notes": ["Band gap (B3LYP): 1.90 eV, direct, at a point near k = (0.5, 0.18, 0). Spin–orbit coupling, which is left out, may narrow this gap. In our tests on 202 insulators with thallium, pooled over methods from PBE and r²SCAN to hybrids and G₀W₀, it took 0.15 eV off the gap in the median, and up to 1.0. r²SCAN+rVV10's own gap is 1.16 eV, and direct. Here k is in the reciprocal axes of the conventional cell."]}, "run_times": {"this_calculation": ["B3LYP single point with band energies (64 atoms, 6 k-points, bands at 2 k-points): 5.2 min on 32 vCPUs (Intel Xeon)."]}}